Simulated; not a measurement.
{"material": "amorphous SiO₂/largely crystalline HfO₂ with an oxide layer of 50% Mg and 50% Th", "family": "dipole layers between amorphous silica and largely crystalline hafnia", "design": {"dopant": "Th", "codopant": "Mg", "share": 50}, "added_cations_1e14_per_cm2": {"Mg": 3.63, "Th": 3.63}, "method": "Learned potentials made this structure. NEP89 quenched the two films, and PET-MAD relaxed them, and then, with every mass set to 25 u, melted the middle of the stack at 5000 K, held it at 3200 K for 4.5 ps, cooled it to 1400 K in 9 ps and then to 100 K, and relaxed it. r²SCAN at 500 eV (PAW, Γ point, dipole correction) then relaxed it for up to 12 steps, towards 0.12 eV/Å. Atoms tagged 0 stayed where the potentials put them, and those tagged 2 moved as one body. The undoped stacks' and crystalline oxides' values were calculated beforehand in the DFT code, with the same PAW files. A threshold shift is the vacuum step of a blank, which is the same stack with a layer of HfO₂, less this stack's.", "check_against_measurements": "This method missed its check: for six elements, differences between mean shifts were 0.32 V off, where 0.25 was allowed and predicting no change gives 0.44. That supports a large change's direction, and not its size. The other quantities are unchecked. No measured shift was compared for Th.", "limits": "There is no silicon channel, gate metal or fixed charge, and the layer was put at the interface by hand. The potentials have no explicit long-range electrostatics. PET-MAD's energies favour large dipoles more than r²SCAN's do, so it probably exaggerates differences between layers. The slab's free faces can set its gap. The melt's height is fixed by an assumed volume for each oxide, which the added thickness mostly repeats.", "note": "This is one small glass. Its step scatters from glass to glass by 0.6 to 1.2 V, depending on the layer, so only the mean of many is a prediction. A state's shares are as the DFT code divides it among the atoms, and another division would give other shares.", "zero_of_the_shifts": "The blank only adds HfO₂ to HfO₂, which should shift nothing, yet its vacuum step lies 0.26 ± 0.05 V from that of the stack with no layer, for an unknown cause. So the zero of these shifts is unsure by about that much, and those from the blank were mostly more negative than the measured ones.", "threshold_shift_of_all_cells_V": {"mean": -0.279, "standard_error": 0.066, "cells": 128, "mean_from_the_stack_with_no_layer": -0.014}, "r2SCAN": {"vacuum_step_hafnia_less_silica_eV": -0.739, "slab_gap_eV": 4.137, "highest_filled_state_shares": {"O": 0.92, "Si": 0.0, "Hf": 0.02, "Mg": 0.01, "Th": 0.05}, "lowest_empty_state_shares": {"O": 0.39, "Si": 0.0, "Hf": 0.6, "Mg": 0.0, "Th": 0.0}, "threshold_shift_V": -1.188, "largest_force_left_eV_per_angstrom": 0.114, "dopants": {"Mg": {"effective_coordination_number": 4.13, "oxygen_bond_angstrom": 2.015, "share_of_its_oxygens_on_Si": 0.47, "share_of_its_oxygens_on_Hf": 0.47}, "Th": {"effective_coordination_number": 6.14, "oxygen_bond_angstrom": 2.37, "share_of_its_oxygens_on_Si": 0.3, "share_of_its_oxygens_on_Hf": 0.65}}, "Si_O_Si_bridges": 43, "oxygens_on_one_Si": 10, "O_O_bonds": 0}, "structure_from_the_learned_potentials": {"cell_angstrom": [10.5, 10.5, 29.0], "elements": "O O O O Si O O Si Si Si O O Si O O O O Si Si O O O O O Si Si O Si O O O O O Si Si Si O Si Si Si Si O O O O O O Si O O O O O O O O O O Si Si Si O O Si O O Si O O O Si O O O O O Hf O O Hf O O O O Hf O O O O O O O Hf O Hf O Hf O O Hf O O Hf Hf Hf Hf O Hf Hf O O Hf O O Hf O O O O O O Hf Hf O Hf O O O O O Hf Hf Hf O O Hf O Hf O O Hf O O O O Mg Th Th Mg O O O Th O O Mg O O O O Mg O Th O", "tags": "10110100000110001001000101100101011111111000110110010101111011101001000121111222212212211111221112221112111221121212212121112112121222221221122211111111111111111111", "positions_angstrom": [[2.895, 6.937, 10.096], [8.428, 9.501, 7.506], [1.353, 2.608, 9.566], [3.124, 2.562, 13.906], [6.46, 1.243, 6.029], [1.298, 5.529, 13.735], [7.334, 5.438, 5.746], [0.918, 10.482, 6.544], [5.293, 10.36, 8.274], [8.407, 6.592, 6.205], [3.147, 2.494, 6.113], [3.802, 6.202, 12.578], [6.94, 7.671, 11.165], [2.041, 4.934, 6.083], [6.105, 4.55, 7.996], [6.341, 0.931, 7.622], [4.79, 10.426, 9.871], [0.314, 2.493, 8.356], [7.405, 8.448, 8.202], [2.162, 9.841, 9.972], [0.814, 1.424, 7.266], [8.409, 8.034, 5.374], [5.873, 8.886, 7.813], [4.661, 5.047, 10.324], [0.693, 5.272, 6.95], [6.747, 8.861, 14.16], [5.626, 1.779, 12.172], [3.574, 0.929, 6.158], [9.287, 2.164, 8.749], [5.523, 2.772, 9.727], [3.861, 0.274, 7.633], [7.137, 10.434, 14.092], [2.281, 0.068, 5.646], [0.752, 9.412, 9.343], [6.954, 3.905, 14.674], [0.686, 4.96, 12.377], [7.862, 2.661, 14.217], [1.34, 6.634, 9.738], [9.193, 1.188, 10.069], [7.948, 4.964, 12.15], [3.414, 10.412, 10.834], [7.872, 6.982, 7.697], [10.147, 10.115, 5.595], [5.003, 0.852, 5.36], [7.126, 8.285, 12.649], [0.415, 7.947, 9.896], [0.218, 3.897, 7.615], [6.486, 2.32, 10.969], [1.364, 3.489, 12.133], [9.927, 5.966, 6.179], [1.153, 6.205, 8.178], [5.359, 7.473, 10.875], [7.592, 0.254, 5.369], [3.706, 9.666, 12.229], [3.555, 4.084, 8.123], [7.668, 1.201, 10.565], [5.373, 3.518, 14.663], [7.501, 3.571, 11.426], [1.357, 2.235, 11.132], [6.264, 4.364, 6.364], [4.142, 6.413, 11.014], [9.963, 10.312, 9.762], [0.809, 5.672, 10.929], [4.898, 4.13, 9.037], [10.207, 1.76, 11.309], [6.743, 2.852, 5.915], [3.355, 4.049, 6.498], [9.547, 4.621, 12.497], [0.94, 9.397, 7.748], [4.732, 4.597, 5.809], [8.635, 9.6, 5.897], [7.508, 8.467, 9.849], [4.609, 9.579, 21.825], [8.455, 7.829, 20.048], [0.298, 4.475, 16.324], [2.51, 0.219, 15.242], [9.681, 4.482, 17.965], [7.378, 0.833, 23.585], [2.08, 9.577, 21.619], [0.838, 2.58, 23.207], [7.377, 7.835, 23.596], [8.55, 2.287, 17.794], [7.377, 4.328, 23.591], [4.934, 4.333, 23.633], [4.651, 1.058, 17.922], [4.934, 7.827, 23.636], [4.613, 2.582, 21.82], [0.464, 5.528, 19.04], [0.993, 9.429, 18.081], [8.137, 4.347, 19.686], [3.074, 4.414, 15.859], [2.568, 7.881, 15.171], [6.083, 2.58, 23.214], [9.856, 9.579, 21.828], [5.109, 4.448, 16.732], [3.107, 4.294, 19.913], [7.262, 2.451, 19.332], [4.936, 0.832, 23.636], [7.329, 6.088, 21.636], [6.081, 9.579, 23.217], [0.326, 2.851, 18.74], [3.075, 7.837, 19.994], [10.104, 0.795, 18.541], [0.832, 6.08, 23.21], [2.124, 2.498, 19.512], [2.413, 9.68, 19.44], [3.799, 9.665, 17.91], [3.495, 7.83, 22.105], [6.077, 6.081, 23.217], [0.275, 0.929, 16.68], [2.836, 6.501, 17.537], [8.742, 7.831, 22.118], [9.863, 9.488, 15.22], [7.327, 9.581, 21.632], [7.265, 6.313, 19.258], [4.612, 6.082, 21.817], [10.19, 4.334, 23.638], [8.61, 0.861, 20.017], [2.131, 7.833, 23.583], [2.942, 2.179, 17.678], [9.858, 6.083, 21.824], [1.655, 6.074, 15.825], [7.505, 9.541, 19.44], [3.516, 0.91, 19.941], [3.498, 4.331, 22.102], [6.342, 8.166, 18.594], [6.212, 0.618, 19.175], [2.084, 2.582, 21.619], [5.613, 2.963, 18.27], [2.131, 4.327, 23.576], [1.168, 9.334, 16.024], [3.5, 0.83, 22.102], [8.746, 4.332, 22.117], [10.191, 0.831, 23.636], [9.86, 2.584, 21.824], [0.836, 9.577, 23.209], [5.58, 5.776, 18.189], [8.748, 0.831, 22.114], [2.131, 0.828, 23.573], [7.123, 4.309, 16.221], [2.281, 6.045, 19.402], [2.082, 6.086, 21.623], [10.189, 7.828, 23.64], [7.333, 2.586, 21.63], [7.737, 6.232, 11.205], [9.312, 2.614, 12.919], [4.599, 0.916, 14.009], [8.662, 0.82, 15.552], [3.8, 4.505, 13.925], [7.226, 5.118, 13.577], [0.299, 7.376, 16.36], [2.679, 1.343, 11.341], [4.873, 7.816, 16.755], [10.321, 1.843, 14.312], [5.411, 0.923, 16.141], [8.928, 7.931, 16.59], [8.688, 9.834, 17.823], [1.046, 0.725, 19.885], [8.527, 6.219, 17.774], [7.276, 8.149, 15.519], [3.609, 8.054, 13.472], [5.116, 8.852, 14.422], [1.639, 2.428, 15.555], [4.98, 6.085, 15.549]]}, "structure_after_r2SCAN": {"cell_angstrom": [10.5, 10.5, 29.0], "elements": "O O O O Si O O Si Si Si O O Si O O O O Si Si O O O O O Si Si O Si O O O O O Si Si Si O Si Si Si Si O O O O O O Si O O O O O O O O O O Si Si Si O O Si O O Si O O O Si O O O O O Hf O O Hf O O O O Hf O O O O O O O Hf O Hf O Hf O O Hf O O Hf Hf Hf Hf O Hf Hf O O Hf O O Hf O O O O O O Hf Hf O Hf O O O O O Hf Hf Hf O O Hf O Hf O O Hf O O O O Mg Th Th Mg O O O Th O O Mg O O O O Mg O Th O", "tags": "10110100000110001001000101100101011111111000110110010101111011101001000121111222212212211111221112221112111221121212212121112112121222221221122211111111111111111111", "positions_angstrom": [[2.923, 6.965, 10.021], [8.428, 9.501, 7.506], [1.36, 2.618, 9.556], [3.138, 2.712, 13.787], [6.46, 1.243, 6.029], [1.296, 5.66, 13.58], [7.334, 5.438, 5.746], [0.918, 10.482, 6.544], [5.293, 10.36, 8.274], [8.407, 6.592, 6.205], [3.147, 2.494, 6.113], [3.827, 6.279, 12.496], [6.951, 7.663, 11.072], [2.041, 4.934, 6.083], [6.105, 4.55, 7.996], [6.341, 0.931, 7.622], [4.798, 10.457, 9.855], [0.314, 2.493, 8.356], [7.405, 8.448, 8.202], [2.156, 9.902, 9.928], [0.814, 1.424, 7.266], [8.409, 8.034, 5.374], [5.873, 8.886, 7.813], [4.662, 5.033, 10.328], [0.693, 5.272, 6.95], [6.764, 8.94, 13.996], [5.622, 1.856, 12.1], [3.574, 0.929, 6.158], [9.287, 2.164, 8.749], [5.524, 2.756, 9.663], [3.861, 0.274, 7.633], [7.186, 10.487, 13.806], [2.281, 0.068, 5.646], [0.75, 9.422, 9.341], [6.931, 3.998, 14.552], [0.654, 5.003, 12.292], [7.84, 2.758, 14.103], [1.364, 6.653, 9.709], [9.182, 1.165, 10.043], [7.924, 4.987, 12.001], [3.406, 10.46, 10.788], [7.872, 6.982, 7.697], [10.147, 10.115, 5.595], [5.003, 0.852, 5.36], [7.143, 8.217, 12.565], [0.448, 7.961, 9.915], [0.218, 3.897, 7.615], [6.507, 2.319, 10.892], [1.276, 3.502, 12.111], [9.927, 5.966, 6.179], [1.153, 6.205, 8.178], [5.379, 7.492, 10.733], [7.592, 0.254, 5.369], [3.7, 9.704, 12.16], [3.555, 4.084, 8.123], [7.649, 1.162, 10.51], [5.362, 3.576, 14.614], [7.571, 3.552, 11.296], [1.334, 2.244, 11.122], [6.264, 4.364, 6.364], [4.165, 6.445, 10.936], [9.944, 10.292, 9.73], [0.832, 5.628, 10.823], [4.898, 4.13, 9.037], [10.198, 1.742, 11.263], [6.743, 2.852, 5.915], [3.355, 4.049, 6.498], [9.513, 4.714, 12.409], [0.94, 9.397, 7.748], [4.732, 4.597, 5.809], [8.635, 9.6, 5.897], [7.548, 8.524, 9.824], [4.69, 9.776, 21.54], [8.556, 8.022, 19.77], [0.269, 4.654, 16.023], [2.554, 0.368, 15.042], [9.704, 4.614, 17.682], [7.459, 1.029, 23.3], [2.161, 9.774, 21.334], [0.919, 2.776, 22.923], [7.459, 8.032, 23.312], [8.632, 2.49, 17.546], [7.459, 4.524, 23.306], [5.016, 4.53, 23.349], [4.761, 1.198, 17.696], [5.015, 8.024, 23.351], [4.694, 2.778, 21.535], [0.53, 5.629, 18.761], [1.029, 9.58, 17.891], [8.219, 4.52, 19.443], [3.045, 4.571, 15.717], [2.546, 8.027, 14.958], [6.164, 2.776, 22.929], [9.937, 9.775, 21.543], [5.098, 4.613, 16.59], [3.189, 4.489, 19.618], [7.34, 2.628, 19.079], [5.017, 1.028, 23.351], [7.41, 6.284, 21.351], [6.162, 9.776, 22.932], [0.485, 2.988, 18.311], [3.146, 8.021, 19.728], [10.198, 0.974, 18.291], [0.914, 6.276, 22.925], [2.234, 2.686, 19.211], [2.479, 9.856, 19.184], [3.853, 9.832, 17.668], [3.576, 8.026, 21.82], [6.158, 6.277, 22.932], [0.314, 0.978, 16.412], [2.916, 6.683, 17.315], [8.823, 8.028, 21.834], [9.904, 9.547, 14.949], [7.409, 9.778, 21.347], [7.346, 6.495, 19.022], [4.693, 6.278, 21.532], [10.271, 4.53, 23.354], [8.702, 1.044, 19.745], [2.212, 8.029, 23.298], [3.081, 2.339, 17.394], [9.939, 6.28, 21.539], [1.682, 6.235, 15.646], [7.58, 9.718, 19.173], [3.602, 1.102, 19.666], [3.579, 4.527, 21.817], [6.413, 8.341, 18.372], [6.288, 0.796, 18.974], [2.166, 2.779, 21.334], [5.685, 3.112, 18.041], [2.212, 4.523, 23.291], [1.182, 9.48, 15.81], [3.581, 1.026, 21.818], [8.827, 4.528, 21.832], [10.272, 1.028, 23.352], [9.942, 2.78, 21.54], [0.917, 9.774, 22.924], [5.638, 5.96, 17.996], [8.829, 1.027, 21.829], [2.212, 1.024, 23.288], [7.135, 4.519, 16.055], [2.314, 6.228, 19.153], [2.163, 6.283, 21.338], [10.27, 8.024, 23.356], [7.414, 2.782, 21.345], [7.724, 6.221, 11.013], [9.268, 2.702, 12.781], [4.566, 1.011, 13.905], [8.643, 0.848, 15.334], [3.857, 4.642, 13.834], [7.112, 5.154, 13.372], [0.36, 7.534, 16.249], [2.682, 1.384, 11.328], [4.926, 7.965, 16.577], [10.293, 1.943, 14.152], [5.605, 0.922, 15.968], [8.984, 8.043, 16.368], [8.735, 10.02, 17.552], [1.14, 0.943, 19.626], [8.585, 6.37, 17.53], [7.298, 8.306, 15.384], [3.641, 8.115, 13.345], [5.141, 8.951, 14.274], [1.607, 2.601, 15.373], [4.952, 6.218, 15.344]]}, "run_times": ["melt and quench of 2 cells with the learned potential PET-MAD, 64 runs (164 atoms): 2,047 to 6,307 s each on 4 vCPUs (AMD EPYC, Intel Xeon).", "r²SCAN relaxation, 128 runs (164 atoms): 174 to 1,179 s each on 16 vCPUs (AMD EPYC, Intel Xeon).", "HSE06 single point, 4 runs (164 atoms): 700 to 747 s each on 16 vCPUs (AMD EPYC)."]}